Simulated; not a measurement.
{"formula": "NaAg2TaS4", "space_group": "I-42m", "property": "orbital make-up of the electronic states", "method": {"name": "r²SCAN+rVV10, with Löwdin's projections of the states", "program": "our DFT code", "known_error": "In our tests on 61 crystals, our DFT code and VASP agreed within 0.05 eV on a centre and 1 point on a share nine times in ten, but another choice of orbitals often changes a share by 10 to 60% of itself, and typically moves a centre by 0.1 eV, or by 0.3 for an early metal's d and 0.7 for a metal's p."}, "notes": ["Our DFT code projects the states on free atoms' orbitals, made orthogonal by Löwdin's method, and our own script averages over energy, so counts and shares are approximate.", "A shell's centre is the mean energy of the middle 80% of its filled states, over all its element's atoms, and its marks are the means around their 10% and 90% points. Its count includes its share of the bonds, so a formally empty shell has one too.", "Energies are from the valence-band top, and states are counted down to −12 eV, or −17 for Ta 5d and S 3p. A shell may have gaps between its marks, so its centre is a mean and needn't be a level. Weight in a distant band can pull a mark far out, and the centre too.", "The shares of the highest filled and the lowest empty state are means over any states that are degenerate with them. Those within 0.3 eV can differ, since a flatter band nearby can outweigh that state.", "The rest of the states lies in shells that aren't named, such as most elements' outer s, or in no orbital, as between the atoms. Most metals' empty p shells aren't projected on, so their neighbours' counts and shares take in part of that weight.", "These states are calculated without spin–orbit coupling, which would split Ta 5d.", "The remaining notes are on the crystal's structure and ground state.", "r²SCAN+rVV10 puts Cu's and Ag's filled d levels too high, so such a compound's gap is typically 0.6 to 1.1 eV too narrow, and can close."], "values": {"filled_shells": {"Ag 4d": {"electrons_per_atom": 9.8, "centre_eV": -3.12, "lower_mark_eV": -4.3, "upper_mark_eV": -1.2}, "Ta 5d": {"electrons_per_atom": 3.6, "centre_eV": null, "lower_mark_eV": null, "upper_mark_eV": -1.3}, "S 3p": {"electrons_per_atom": 4.8, "centre_eV": -2.78, "lower_mark_eV": -4.4, "upper_mark_eV": -0.6}}, "shares_within_0.3_eV_of_the_valence_band_top_percent": {"S 3p": 69, "Ag 4d": 27, "Ta 5d": 2, "the rest": 3}, "shares_within_0.3_eV_of_the_conduction_band_bottom_percent": {"Ta 5d": 67, "S 3p": 9, "Ag 4d": 1, "the rest": 23}, "shares_of_the_highest_filled_state_percent": {"S 3p": 72, "Ag 4d": 25, "Ta 5d": 1, "the rest": 2}, "shares_of_the_lowest_empty_state_percent": {"Ta 5d": 72, "S 3p": 3, "the rest": 24}}, "structure": {"cell": {"a": 6.095, "c": 10.4}, "sites": [["Na", "2a", 0, 0, 0], ["Ag", "4d", 0, 0.5, 0.25], ["Ta", "2b", 0, 0, 0.5], ["S", "8i", 0.2182, 0.2182, 0.3759]], "relaxed_in": "r²SCAN+rVV10", "starting_structure": "a calculated one from the Alexandria database"}, "ground_state": {"method": "r²SCAN+rVV10", "program": "our DFT code", "energy_above_hull_meV_per_atom": 25, "magnetic_order": "none"}, "notes_on_the_results": {"notes": ["Part of Ta 5d lies far down, among the s bands, which pull its lower mark down to −8.9 eV, and can pull its centre too, which comes out at −3.20 eV, so neither is given as a value."]}, "run_times": {"this_property": ["Our DFT code, r²SCAN+rVV10 single point with density of states (8 atoms, 5×5×5 k-mesh, 11×11×11 k-mesh for the density of states): 16 s on 16 vCPUs (Intel Xeon)."]}}